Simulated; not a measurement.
{"material": "P4/mmm FePt(001) on Fd-3m LiZn(100)", "family": "joints between two conductors", "design": {"substrate": "LiZn", "film": "FePt", "fit": 1}, "method": "One abrupt interface between two stoichiometric slabs in vacuum, at 0 K, with the film strained to the substrate. Indices are on the axes of each space group's standard setting. Each crystal was relaxed beforehand in r²SCAN+rVV10 in VASP. The learned potential PET-MAD ranked its faces and endings, and with D3 chose the arrangement, and but for magnetic metals and some other magnets set the film's thinning and inner displacements and each slab's far face, which DFT holds as they are. r²SCAN+rVV10 in our DFT code (PAW, 480 eV, dipole correction) relaxed up to 6 Å on each side of the interface, and the same atoms of each slab alone, for up to three pairs of endings. The values are those of the pair with the highest work of separation less the cost of its two cuts, which is the potential's less what the bare slabs gain in DFT.", "check_against_measurements": {"summary": "The works were compared with published values for 30 pairs. The 6 pairs of solid elements, whose values rest on estimated surface energies, were 0.27 J/m² off (root mean square), but the 24 of a metal on a carbide, nitride or boride, mostly measured as liquid drops and then raised by 28% (the median by which the solid metals' calculated surface energies exceed their liquids' measured surface tensions), were 1.3 J/m² too high on average, and their differences hardly beat predicting none (1.15 against 1.26 J/m²). The work functions of 41 faces, nearly all of elements, were 0.31 eV off, and 0.11 eV too low on average. Works between other compounds, and the distance, are unchecked. About a fifth of the library was added after this comparison: most of its magnets, ordered alloys and semimetals, every crystal of over 24 atoms, and those with Pr, Nd or a noble gas.", "properties": {"work of separation": {"bar": "missed, with an error in a change of 1.18 J/m², against a bar of 0.45 and 1.44 for predicting no change", "least_change_taken_as_resolved": "1.45 J/m²"}, "contact potential": {"bar": "missed, with an error in a change of 0.41 eV, against a bar of 0.30 and 0.82 for predicting no change", "least_change_taken_as_resolved": "0.45 eV"}}}, "warnings": ["Nothing tests how far the two crystals would react in time, or whether this interface could be grown. Other faces, endings or oxygen contents can give very different values."], "caution": "Some of these results are doubtful; see the notes after them.", "substrate": {"formula": "LiZn", "space_group": "Fd-3m", "lattice_lengths_A": [6.076, 6.076, 6.076], "face": "(100)", "cells_in_the_ending": 1, "outer_planes_before_relaxing": "LiZn, LiZn at 1.5 Å", "on_the_relaxed_bare_face": "each element's outermost atom lies at a depth of 0.0 Å for Li and 0.5 Å for Zn", "bare_work_function_eV": 3.36}, "film": {"formula": "FePt", "space_group": "P4/mmm", "lattice_lengths_A": [2.727, 2.727, 3.709], "face": "(001)", "cells_in_the_ending": 1, "outer_planes_before_relaxing": "Pt, Fe at 1.9 Å", "on_the_relaxed_bare_face": "each element's outermost atom lies at a depth of 0.0 Å for Pt and 1.8 Å for Fe", "note": "The lattice lengths are the unstrained crystal's, and the bare levels the strained film's.", "bare_work_function_eV": 5.2}, "fit": "5 cells of FePt(001) on 2 of LiZn(100), with [2-10] along [001], in 36.9 Å² and 72 atoms; the film is strained by −0.4% and −0.4% in the plane and +0.4% along its normal", "values": {"work_of_separation_J_per_m2": 3.16, "shortest_distance_across_A": 2.54, "contact_potential_eV": 1.84}, "standard_errors": {}, "definitions": {"work_of_separation_J_per_m2": "The energy to part the interface into two relaxed slabs, with the film still strained.", "shortest_distance_across_A": "The shortest distance between an atom of the substrate and one of the film.", "contact_potential_eV": "The film's work function less the substrate's, on the bare faces that join."}, "search": ["the learned potential PET-MAD, with D3's dispersion, relaxed 32 placings of 2 pairs of endings, and has a work of separation of 3.35 J/m² for this one", "LiZn ends, before relaxing and in one cell of its face, in LiZn, LiZn at 1.5 Å", "FePt ends, before relaxing and in one cell of its face, in Pt, Fe at 1.9 Å", "the potential has no spin, and was given Cr in place of Fe", "in the search, ferromagnetic FePt kept its bulk's structure throughout"], "other_endings": ["in the same DFT with FePt ending in Fe, Pt at 1.9 Å, which ranks 0.63 J/m² behind: contact potential +1.20 eV and work of separation 2.60 J/m², with a bare work function of 4.55 eV for FePt and Fe–Zn nearest across (its joined cell's furthest atom, of Li, moved 2.24 Å; less sure, for a rearranged joined cell and a slab that may have changed form)"], "bonding": "shortest distance across 2.54 Å (Pt–Li, the film's atom first); contacts within 1.17 times their covalent radii and 0.7 Å of both atoms' shortest: Pt–Li 32.5 per nm² at 2.54–2.95 Å, Pt–Zn 21.7 per nm² at 2.54–2.68 Å", "structure": {"cell_A": [[4.297, 4.297, 0.0], [-4.297, 4.297, 0.0], [0.0, 0.0, 40.32]], "symbols": "Li Zn Li Zn Li Zn Li Zn Li Zn Li Zn Li Zn Li Zn Li Zn Li Zn Li Zn Li Zn Li Zn Li Zn Li Zn Li Zn Fe Pt Fe Pt Fe Pt Fe Pt Fe Pt Fe Pt Fe Pt Fe Pt Fe Pt Fe Pt Fe Pt Fe Pt Fe Pt Fe Pt Fe Pt Fe Pt Fe Pt Fe Pt Fe Pt Fe Pt", "substrate_atoms": 32, "positions_from_the_learned_potential_A": [[-2.15, 4.3, 7.23], [-0.01, 2.15, 7.67], [2.15, 2.15, 9.07], [4.3, 4.3, 8.97], [-0.0, 2.15, 10.57], [-2.15, 4.3, 10.49], [-4.3, 4.3, 12.0], [2.15, 2.15, 12.01], [-2.15, 4.31, 13.48], [0.02, 2.15, 13.55], [-1.98, 6.46, 15.1], [-0.01, 8.52, 14.99], [-0.01, 2.17, 16.4], [-2.17, 4.23, 16.23], [-3.49, 4.78, 18.32], [1.77, 2.98, 18.28], [2.15, 4.3, 7.23], [-0.01, 6.45, 7.67], [-2.15, 2.15, 9.07], [-0.0, 4.3, 8.97], [-0.0, 6.45, 10.57], [2.15, 4.3, 10.49], [0.0, 4.3, 12.0], [2.15, 6.45, 12.01], [2.15, 4.27, 13.51], [-0.01, 6.45, 13.44], [2.02, 6.41, 14.96], [-0.01, 4.37, 14.99], [0.02, 6.55, 17.86], [2.14, 4.35, 16.32], [-0.75, 3.98, 18.3], [2.54, 5.76, 18.27], [-3.42, 4.8, 33.09], [-2.57, 3.08, 31.23], [-3.42, 4.8, 29.37], [-2.57, 3.08, 27.5], [-3.42, 4.8, 25.64], [-2.57, 3.08, 23.78], [-3.42, 4.8, 21.92], [-2.57, 3.08, 20.06], [-0.85, 3.94, 33.09], [0.01, 2.23, 31.23], [-0.85, 3.94, 29.37], [0.01, 2.23, 27.5], [-0.85, 3.94, 25.64], [0.01, 2.23, 23.78], [-0.85, 3.94, 21.92], [0.01, 2.23, 20.06], [0.01, 6.52, 33.09], [0.87, 4.8, 31.23], [0.01, 6.52, 29.37], [0.87, 4.8, 27.5], [0.01, 6.52, 25.64], [0.87, 4.8, 23.78], [0.01, 6.52, 21.92], [0.87, 4.8, 20.06], [2.59, 5.66, 33.09], [3.45, 3.94, 31.23], [2.59, 5.66, 29.37], [3.45, 3.94, 27.5], [2.59, 5.66, 25.64], [3.45, 3.94, 23.78], [2.59, 5.66, 21.92], [3.45, 3.94, 20.06], [1.73, 3.08, 33.09], [-1.71, 5.66, 31.23], [1.73, 3.08, 29.37], [-1.71, 5.66, 27.5], [1.73, 3.08, 25.64], [-1.71, 5.66, 23.78], [1.73, 3.08, 21.92], [-1.71, 5.66, 20.06]], "relaxed_positions_A": [[-2.15, 4.3, 7.23], [-0.01, 2.15, 7.67], [2.15, 2.15, 9.07], [4.3, 4.3, 8.97], [-0.0, 2.15, 10.57], [-2.15, 4.3, 10.49], [-4.3, 4.3, 12.0], [2.15, 2.15, 12.01], [-2.15, 4.31, 13.51], [0.02, 2.15, 13.57], [-1.97, 6.47, 15.16], [-0.02, 8.53, 15.04], [-0.0, 2.17, 16.48], [-2.17, 4.21, 16.31], [-3.49, 4.79, 18.42], [1.76, 3.01, 18.44], [2.15, 4.3, 7.23], [-0.01, 6.45, 7.67], [-2.15, 2.15, 9.07], [-0.0, 4.3, 8.97], [-0.0, 6.45, 10.57], [2.15, 4.3, 10.49], [0.0, 4.3, 12.0], [2.15, 6.45, 12.01], [2.14, 4.27, 13.53], [-0.01, 6.45, 13.46], [2.01, 6.38, 15.01], [0.01, 4.38, 15.05], [0.02, 6.55, 17.93], [2.15, 4.34, 16.43], [-0.75, 3.98, 18.4], [2.55, 5.75, 18.42], [-3.42, 4.81, 33.14], [-2.56, 3.09, 31.27], [-3.42, 4.81, 29.41], [-2.56, 3.09, 27.55], [-3.42, 4.81, 25.69], [-2.56, 3.09, 23.83], [-3.42, 4.82, 21.98], [-2.58, 3.11, 20.16], [-0.85, 3.95, 33.14], [0.01, 2.23, 31.27], [-0.85, 3.95, 29.41], [0.01, 2.23, 27.55], [-0.85, 3.95, 25.69], [0.01, 2.23, 23.84], [-0.85, 3.95, 21.98], [0.01, 2.23, 20.15], [0.01, 6.53, 33.14], [0.87, 4.81, 31.27], [0.01, 6.53, 29.41], [0.87, 4.81, 27.55], [0.01, 6.53, 25.69], [0.87, 4.81, 23.83], [0.02, 6.53, 21.98], [0.86, 4.83, 20.17], [2.59, 5.67, 33.14], [3.45, 3.95, 31.27], [2.59, 5.67, 29.41], [3.45, 3.95, 27.55], [2.59, 5.67, 25.69], [3.45, 3.95, 23.83], [2.6, 5.67, 21.99], [3.46, 3.94, 20.16], [1.73, 3.09, 33.14], [-1.7, 5.67, 31.27], [1.73, 3.09, 29.41], [-1.7, 5.67, 27.55], [1.73, 3.09, 25.69], [-1.7, 5.67, 23.83], [1.73, 3.1, 21.99], [-1.68, 5.66, 20.17]], "largest_force_eV_per_A": 0.055}, "notes_on_the_results": {"warnings": ["The joined cell has rearranged, moving an atom of Li in LiZn by 1.4 Å, and another search could end elsewhere."]}, "run_times": ["structure search with the learned potential PET-MAD and D3 (72 atoms): 164 s on 16 vCPUs (AMD EPYC).", "r²SCAN+rVV10 relaxation of a slab in our DFT code, 5 runs (32 to 72 atoms): 59 to 2,127 s each on 16 vCPUs (AMD EPYC, Intel Xeon).", "r²SCAN+rVV10 single point of a slab in our DFT code, 5 runs (32 to 72 atoms): 24 to 1,301 s each on 16 vCPUs (AMD EPYC, Intel Xeon)."]}